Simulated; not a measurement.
{"formula": "Sr2GaWO6", "space_group": "P2_1/c", "property": "effective masses", "method": {"name": "r²SCAN+U without spin–orbit coupling or phonons, as the bare bands' conductivity masses, averaged over each edge's carriers at 300 K", "program": "The DFT code and BoltzTraP2 26.3.1"}, "notes": ["A carrier's mass is the harmonic mean over directions.", "The distance to the next band is the least at one k-point, among the states within 0.1 eV of the edge.", "A density-of-states mass is that of one band with both spins which would hold as many carriers.", "Spin–orbit coupling on its heavy atoms can change the masses markedly.", "The moments are held in their order, which a real crystal may have lost at 300 K. Another order, even of nearly the same energy, can halve or double a heavy mass.", "Values are capped at 50 mₑ. A heavier mass is only rough, and the interpolation's noise can make it far too light.", "These masses can depend strongly on the U, and with the same U two codes differed by a quarter in one of our tests. Real carriers in such a crystal may hop as small polarons, which are left out.", "Coordinates of k are in the reciprocal axes of the conventional cell.", "The remaining notes are on the crystal's structure and ground state.", "The gap in r²SCAN+U may be too narrow, but a U on Mo or W can also open a gap in a crystal that is really a metal.", "The magnetic orders were compared without spin–orbit coupling, which is strong on W, and can change which is lowest.", "r²SCAN+U can choose the wrong magnetic order, or give one to a crystal that really has none.", "A U can give moments to a compound with one d electron that really has none, as it does the metal SrVO₃, and VO₂, whose ions really pair."], "caution": "Some of these results are doubtful; see the notes after them.", "structure": {"cell": {"a": 5.571, "b": 5.535, "c": 9.654, "beta": 125.16}, "sites": [["Sr", "4e", 0.2486, 0.0017, 0.7494], ["Ga", "2a", 0, 0, 0], ["W", "2d", 0.5, 0, 0.5], ["O", "4e", 0.2196, 0.2514, 0.4756], ["O", "4e", 0.2403, 0.7547, 0.4801], ["O", "4e", 0.2905, -0.001, 0.2475]], "relaxed_in": "r²SCAN+U (U = 3 eV on W)", "starting_structure": "a calculated one from the Alexandria database"}, "values": {"electron_mass_mₑ": 1.8, "electron_masses_by_direction_mₑ": {"along b": 1.1, "along a": 1.3, "normal to the ab plane": "over 50"}, "electron_density_of_states_mass_mₑ": 2.9, "effective_density_of_conduction_states_at_300_K_per_cm3": 1.2e+20, "conduction_bottom_at": "Γ", "distance_to_the_next_conduction_band_of_its_spin_eV": 0.0, "distance_to_the_conduction_bottom_of_the_other_spin_eV": 0.49, "hole_mass_mₑ": 6.0, "hole_masses_by_direction_mₑ": {"at 4° from the normal to the ab plane": 4.3, "along b": 6.6, "at 4° from a": 8.8}, "hole_density_of_states_mass_mₑ": 5.1, "effective_density_of_valence_states_at_300_K_per_cm3": 2.9e+20, "valence_top_at": "near k = (0.11, 0, 0.31)", "distance_to_the_next_valence_band_of_its_spin_eV": 0.0, "distance_to_the_valence_top_of_the_other_spin_eV": 2.22}, "ground_state": {"method": "r²SCAN+U", "program": "dft", "energy_above_hull_meV_per_atom": 28, "magnetic_order": "ferromagnetic"}, "notes_on_the_results": {"notes": ["Electrons, whose edge lies at Γ: 1.11 mₑ along b, 1.31 along a and 340 normal to the ab plane, with a harmonic mean of 1.80. Their density-of-states mass, that of one band with both spins which would hold as many carriers as all their valleys do, is 2.87 mₑ. At the edge's own wavevector, the next band of its spin lies 0.01 eV higher. Among the states within 0.1 eV of the edge, that vertical distance falls to zero. The other spin's edge lies about 0.49 eV higher.", "HSE06 puts the conduction bottom at zone-boundary point k = (0, 0, 0.5), so the electrons' masses may differ from these.", "The remaining notes are on the crystal's structure and ground state.", "The lowest calculated mixture of competing phases rests on the fitted energy of W, with which that metal's compounds are usually off by 0.1 eV for each of its atoms, and seldom by over 0.3. Alloys and other metal-rich compounds of W are left out in r²SCAN+U, and one of them might lower the mixture."], "on_the_method": {"known_error": "We have no test on magnets or on bands as narrow as its holes', whose masses depend strongly on the functional and the U, and whose real carriers often hop as small polarons."}}, "run_times": {"this_property": ["r²SCAN+U single point with band energies, 7 runs (20 atoms, 192 k-points, spin-polarised): from 19 s (bands at 1 k-point) to 66 s (bands at 284 k-points) on 16 vCPUs (AMD EPYC), summing to 5.0 min.", "BoltzTraP2, band interpolation and Boltzmann transport (20 atoms, 7 bands, 601 irreducible k-points): 30 s on 4 vCPUs (AMD EPYC).", "Together these used 83 vCPU-minutes."]}}